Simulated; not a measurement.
{"formula": "CaPbZn2F8", "space_group": "I-4", "property": "refractive index and optical absorption", "method": {"name": "r²SCAN by independent particles, moved to HSE06's gap, without excitons, local fields, phonons or spin–orbit coupling", "program": "dft", "known_error": "In our tests on 54 crystals with direct gaps over 1.2 eV, it missed the refractive index measured below the gap by 3% on average, while Abbe numbers were about a quarter too high, and absorption near the edge was often only half the measured."}, "notes": ["The onsets share the error of HSE06's gap. In our tests on ten halides of Tl or Pb, HSE06 without spin–orbit coupling missed the measured gap by 0.3 eV on average, either way.", "In our tests on five halides of Tl or Pb, HSE06's gap with the coupling was 0.4 to 1.0 eV narrower than the measured one.", "Coordinates of k are in the reciprocal axes of the conventional cell.", "The remaining notes are on the crystal's structure and ground state.", "Without spin–orbit coupling, the gap in r²SCAN of a halide of Tl or Pb is typically about 10% too narrow.", "With spin–orbit coupling a gap in r²SCAN is usually too narrow, so it needn't be nearer the real one than the gap without."], "caution": "Some of these results are doubtful; see the notes after them.", "structure": {"cell": {"a": 5.382, "c": 11.428}, "sites": [["Ca", "2a", 0, 0, 0], ["Pb", "2c", 0, 0.5, 0.25], ["Zn", "2b", 0, 0, 0.5], ["Zn", "2d", 0, 0.5, 0.75], ["F", "8g", 0.158, 0.2442, 0.8414], ["F", "8g", 0.183, 0.7463, 0.419]], "relaxed_in": "r²SCAN", "starting_structure": "a calculated one from the Alexandria database"}, "values": {"refractive_index_at_long_wavelengths": 1.59, "electronic_permittivity": 2.52, "refractive_index_at_589_nm": 1.6, "refractive_index_at_589_nm_by_polarisation": {"across c": 1.61, "along c": 1.6}, "birefringence_at_long_wavelengths": 0.005, "birefringence_at_589_nm": 0.006, "abbe_number": 53, "onset_of_direct_absorption_at_1_per_μm_eV": 6.56, "onset_above_band_gap_eV": 0.01, "onset_of_direct_absorption_at_10_per_μm_eV": 6.6, "direct_absorption_at_589_nm_per_μm": 0, "efficiency_of_an_ideal_solar_cell_0.5_μm_thick_by_direct_absorption_percent": 0.0}, "ground_state": {"method": "r²SCAN", "program": "dft", "energy_above_hull_meV_per_atom": 29, "magnetic_order": "none"}, "notes_on_the_results": {"notes": ["Every transition is moved up by 1.10 eV, which makes the least direct gap 6.55 eV, as in HSE06. That is also its band gap.", "The transition across r²SCAN's least direct gap, at the zone-boundary point k = (0, 0, 1), is allowed: its Kane energy 2|p|²/m is 2.27 eV, as a mean over polarisations (0.00 across c and 6.8 along c).", "The polarisations' onsets lie close together: their spread, from where one reaches 1 per μm to where all do, is 0.02 eV.", "Up to 14 eV, the mean ε₂, smoothed by 0.1 eV, has 5 peaks, of which the lowest in energy and the most prominent are 2.5 at 6.9 eV, 2.7 at 8.4 eV, 1.9 at 11.3 eV and 1.9 at 13.0 eV.", "Spin–orbit coupling, which is left out, narrows the least direct gap by 0.36 eV, and may move the onsets by as much."]}, "run_times": {"this_property": ["HSE06 single point with band energies (12 atoms, 32 k-points, bands at 5 k-points): 17 s on 16 vCPUs (Intel Xeon).", "r²SCAN single point with independent-particle optics (12 atoms, 128 k-points, 94 bands, k·p interpolation between the k-points): 27 s on 4 vCPUs (AMD EPYC).", "r²SCAN single point with independent-particle optics (12 atoms, 128 k-points, 1 k-point for the optics, 29 empty bands): 13 s on 4 vCPUs (AMD EPYC).", "Together these used 7.2 vCPU-minutes."]}}